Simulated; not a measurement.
{"formula": "Bi3B5O12", "space_group": "Pnma", "property": "point defect", "of": {"defect": "Ce on Bi's site", "site": ["Bi", "8d", 0.0136, 0.5149, 0.5968]}, "method": {"name": "r²SCAN+rVV10 supercell at one k-point, searched from several starting structures in PBEsol, corrected for its size, and set against HSE06's band edges", "program": "VASP 6.6.1, with our DFT code for the band edges and the permittivity, and pydefect 0.10.1 for the correction", "known_error": "Levels of a 4f shell weren't checked against measurement, but in r²SCAN Eu's lay 1.1 and 2.9 eV nearer the valence band, in two crystals, than an empirical model of spectra puts them; formation energies were 0.5 eV off for Schottky and Frenkel pairs, nearly all in halides, and a like calculation of neutral oxygen vacancies was 0.8 eV off."}, "notes": ["Charges from +1 to −1 were calculated, in a supercell of 160 atoms whose images lie 10.1 Å apart. There, at one mean-value k-point, away from Γ, VASP relaxed 13 defect structures with PBEsol, and then, with r²SCAN+rVV10, the best at each charge that the defect held. A relaxation stops, often at its first step in the second functional, once it is predicted to gain under 4 meV more in the first or 8 meV in the second, and that gain is counted. One that runs out of steps may have up to 50 meV left. The size correction (after Kumagai and Oba) uses a static permittivity of 9.3 to 16.3 by axis. Of two sites it is on the one that is lowest at a charge of +1, by 0.20 eV in PBEsol. Its other charges were started only there, and on another site its levels may differ.", "Where Ce has a partly filled d or f shell, its levels are less sure, since r²SCAN misplaces such a shell. Spin–orbit coupling is left out, though it is strong in the f shell of Ce.", "The remaining notes are on the crystal's structure and ground state.", "Without spin–orbit coupling, a wide gap in r²SCAN+rVV10 of an oxide of Bi is typically within about 10% of the measured edge of absorption.", "With spin–orbit coupling a gap in r²SCAN+rVV10 is usually too narrow, so it needn't be nearer the real one than the gap without."], "caution": "Some of these results are doubtful; see the notes after them.", "values": {"host_band_gap_eV": 4.7, "stable_charges": [1, 0, -1], "transition_levels": [{"charges": "+1/0", "above_valence_band_eV": 2.08, "below_conduction_band_eV": 2.62}, {"charges": "0/-1", "above_valence_band_eV": 4.2, "below_conduction_band_eV": 0.5}], "formation_energy_with_fermi_level_at_valence_band_top_eV": {"+1": -1.33, "0": 0.75, "-1": 4.95}, "formation_energy_with_fermi_level_in_mid_gap_eV": 0.75, "growth_for_these_energies": {"favours_the_defect": "most", "chemical_potentials_from_elements_at_0_K_eV": {"Ce": -6.61, "Bi": 0.0}, "in_equilibrium_with": ["the phases into which the crystal would decompose, in its place", "elemental Bi", "solid BiB₃O₆ from the Materials Project", "solid Bi₄B₆O₁₅ from the Materials Project", "solid CeO₂ from the Materials Project"]}, "unpaired_electrons": {"+1": 0, "0": 1, "-1": 2}, "capture_of_a_carrier": {"charge_before": 1, "captures": "electron", "zero_phonon_line_eV": 2.62, "relaxation_energy_eV": 1.0, "mean_phonon_energy_meV": 70, "huang_rhys_factor": 14.4, "classical_barrier_to_nonradiative_capture_eV": 0.65, "emission_peak_if_radiative_eV": 1.62, "emission_width_at_300_K_eV": 0.67}}, "structure": {"cell": {"a": 6.524, "b": 7.714, "c": 18.446}, "sites": [["Bi", "4c", 0.0374, 0.25, 0.1857], ["Bi", "8d", 0.0136, 0.5149, 0.5968], ["B", "4c", 0.2043, 0.25, 0.9888], ["B", "4c", 0.3315, 0.25, 0.4812], ["B", "4c", 0.4352, 0.25, 0.6109], ["B", "8d", 0.1285, 0.5954, 0.2313], ["O", "4c", 0.0291, 0.25, 0.0405], ["O", "4c", 0.1378, 0.25, 0.9141], ["O", "4c", 0.1849, 0.25, 0.4265], ["O", "4c", 0.276, 0.25, 0.5532], ["O", "4c", 0.3399, 0.25, 0.1476], ["O", "4c", 0.3789, 0.25, 0.7692], ["O", "8d", 0.1126, 0.5932, 0.1569], ["O", "8d", 0.1488, 0.057, 0.2666], ["O", "8d", 0.1739, 0.5914, 0.5011]], "relaxed_in": "r²SCAN+rVV10", "starting_structure": "a calculated one from the Materials Project"}, "ground_state": {"method": "r²SCAN+rVV10", "program": "our DFT code", "energy_above_hull_meV_per_atom": 16, "magnetic_order": "none"}, "notes_on_the_results": {"notes": ["Aligned by the mean electrostatic potential, HSE06's valence-band top lies 0.57 eV below r²SCAN+rVV10's, and its conduction-band bottom 0.31 eV above r²SCAN+rVV10's, whose gap is 3.82 eV with the supercell's settings. These values leave out spin–orbit coupling, which narrows the ground state's gap by 0.42 eV. Unless it is said below, a deep level stays put while those edges move, so its depth changes by that edge's shift.", "At a charge of +1, it has 5 O at 2.12 to 2.55 Å, where Bi had 4 O at 2.13 to 2.33 Å. At a charge of 0, with one unpaired electron and 97% of the atoms' spin on one Ce, it has 7 O at 2.29 to 2.71 Å, where Bi had 7 O at 2.13 to 2.81 Å. At a charge of −1, with two unpaired electrons and 88% of the atoms' spin on one Ce and one Bi, it has 7 O at 2.33 to 2.75 Å, where Bi had 6 O at 2.13 to 2.81 Å.", "These energies put the crystal 16 meV per atom above its competing phases of other formulas, which is within the functional's error, so it is taken as level with them, which narrows the chemical potentials' range or fixes them.", "At a charge of +1 the defect can capture an electron from the conduction-band bottom, which frees 2.62 eV. The atoms then move, by 3.7 amu^½ Å in mass-weighted distance, and give 1.00 eV to phonons, so the emission peaks at 1.62 eV. Of that relaxation, 0.23 eV is the correction for the cell's size, mostly for the ions' polarisation beyond it. The motion and its forces are only those within the cell. By the forces that set off that motion, the phonons' mean energy is 70 meV, and so the Huang–Rhys factor is 14. That makes the band 0.62 eV wide at half its height in the cold, and 0.67 eV at 300 K. The two states' parabolas cross 0.65 eV up, which is the classical barrier to capture without light. Any error in HSE06's gap passes into these energies. Stiff modes rule the phonons' mean energy, so the Huang–Rhys factor is a lower bound. This isn't the light of a transition within Ce's own d or f shells, which wasn't calculated. The electron is taken from its band's edge, though by this method it first traps itself in this crystal, by 0.66 eV, which would lower the zero-phonon line by as much. In our tests in GaN, this method's emission peaks were 0.15 to 0.9 eV too low.", "O₂ is taken as no richer than at 1000 K and 1 bar, and all else is at 0 K. With the Fermi level less than 1.33 eV above the valence-band top its energy is below zero, so it would form until it had pushed the Fermi level back.", "By this method, the last electron at a charge of −1 is bound hardly more deeply, if at all, than one that traps itself in the perfect crystal, which gains 0.66 eV with its self-interaction avoided. So it may belong or pass to the host, and that charge may not be stable. Each charge's spin was chosen at a k-point that splits degenerate levels, and in PBEsol unless another came close there, so a higher one may be the true one. Only the nearest neighbours are listed, so longer bonds may be left out. In such a compound of Bi, HSE06's gap may be too wide as well as too narrow, and the levels' depths err with it. The edges' error also passes into the formation energies of charged states, and of those with a shallow or localised carrier.", "The remaining notes are on the crystal's structure and ground state.", "The ground state's band edges weren't searched for again with spin–orbit coupling, so its gap with that may be too wide."]}, "run_times": {"this_property": ["Our DFT code, r²SCAN single point, 2 runs (80 atoms): 17 s (12 k-points) and 36 s (48 k-points) on 16 vCPUs (AMD EPYC).", "Our DFT code, r²SCAN single point with band energies, 3 runs (80 atoms, 12 k-points): from 23 s (bands at 7 k-points) to 51 s (bands at 22 k-points) on 16 vCPUs, summing to 1.7 min.", "Our DFT code, HSE06 single point with band energies (80 atoms, 9 k-points, bands at 5 k-points): 8.7 min on 32 vCPUs (AMD EPYC).", "Our DFT code, r²SCAN single point with band energies (80 atoms, 30 k-points, bands at 4 k-points): 28 s on 16 vCPUs (Intel Xeon Platinum 8375C).", "Our DFT code, r²SCAN DFPT Γ-point phonons, permittivity and Born charges with their ground state (80 atoms, 12 k-points, further k-points of its own for the field's response): 4.8 min on 16 vCPUs (AMD EPYC).", "pydefect, finite-size charge corrections, 14 runs: 2 to 5 s each on 4 vCPUs, summing to 46 s.", "Its runs, timed or not, include those on the perfect crystal, and any on an element, but not those behind its hull of competing phases."]}}